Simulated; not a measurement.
{"formula": "Ag3PtCl8", "space_group": "C222", "property": "relaxed structure and formation energy", "method": {"name": "r²SCAN+rVV10", "program": "dft"}, "notes": ["A learned potential took the relaxation's first steps, and DFT finished it. No distortion of lower symmetry was looked for, except any that an order of spins or orbitals brings, so the crystal may be unstable against one.", "The values with spin–orbit coupling rest on a further run, with no atom moved and the spins started along c. All the others leave it out.", "The hull is built from a list of measured and predicted phases of these elements, in the same method. Most of those were relaxed by a learned potential and then loosely by DFT, which in a few left the potential's cell as it was.", "In our tests the cohesive energies of 22 transition metals missed by 0.4 eV per atom on average, and a compound carries its elements' errors in proportion.", "The states at the Fermi level are averaged over about 0.1 eV.", "A label such as Ag1 counts that element's sites, in the structure's order.", "The formation energy is relative to fcc Ag, fcc Pt and Cl₂ molecules.", "Our list of phases has no other structure of this formula, so none was compared.", "Without a U, r²SCAN+rVV10 can turn an insulating oxide or halide with moments into a metal.", "r²SCAN+rVV10 can give a metal moments that are too large, or that the real one lacks, and can choose the wrong order."], "structure": {"cell": {"a": 6.987, "b": 10.76, "c": 7.652}, "sites": [["Ag", "2a", 0, 0, 0], ["Ag", "4k", 0.25, 0.25, 0.7634], ["Pt", "2d", 0, 0, 0.5], ["Cl", "4g", 0, 0.2403, 0], ["Cl", "4h", 0, 0.2169, 0.5], ["Cl", "8l", 0.2408, -0.0041, 0.711]], "relaxed_in": "r²SCAN+rVV10", "before_relaxation": {"source": "a calculated one from the Alexandria database", "space_group": "C222", "cell": {"a": 7.132, "b": 11.44, "c": 7.821}, "sites": [["Ag", "2a", 0, 0, 0], ["Ag", "4k", 0.25, 0.25, 0.7633], ["Pt", "2d", 0, 0, 0.5], ["Cl", "4g", 0, 0.222, 0], ["Cl", "4h", 0, 0.2054, 0.5], ["Cl", "8l", 0.2362, 0.0025, 0.7091]]}}, "values": {"formation_energy_eV_per_atom": -0.658, "energy_above_hull_meV_per_atom": 27, "cohesive_energy_eV_per_atom": 2.83, "band_gap_eV": 0.0, "states_at_fermi_level_per_eV_per_atom": 0.46, "unenhanced_sommerfeld_coefficient_mJ_per_K2_per_mol_of_atoms": 1.1, "density_g_per_cm3": 4.63, "volume_Å3_per_atom": 23.97, "magnetic_order": "ferromagnetic", "kind_of_order_is_decided_in_this_method": true, "net_moment_μB_per_formula_unit": 0.25, "formation_energy_with_spin_orbit_eV_per_atom": -0.661, "band_gap_with_spin_orbit_eV": 0.0, "states_at_fermi_level_with_spin_orbit_per_eV_per_atom": 0.46, "dimensions_of_bonding": 3, "is_polar": false, "nearest_neighbours_Å": {"Pt–Cl": 2.33, "Ag–Cl": 2.52}, "neighbours": {"Ag1": "6 Cl (2 at 2.59 and 4 at 2.78 Å) [AgCl₆ octahedron, angles 75 to 105°]", "Ag2": "6 Cl (2 at 2.52, 2 at 2.69 and 2 at 2.76 Å) [AgCl₆ octahedron, angles 75 to 99°]", "Pt": "6 Cl at 2.33 Å [PtCl₆ octahedron]", "Cl1": "3 Ag (2 at 2.52 and 1 at 2.59 Å)", "Cl2": "1 Pt at 2.33 Å and 2 Ag at 2.69 Å", "Cl3": "1 Pt at 2.33 Å and 2 Ag at 2.76 and 2.78 Å"}, "shortest_distances_of_other_pairs_Å": {"Ag–Ag": 3.68, "Ag–Pt": 3.79}, "lowest_mixture_of_other_formulas": [{"formula": "Ag2PtCl6", "space_group": "R-3", "share_of_atoms": 0.75, "formation_energy_eV_per_atom": -0.721, "structure_is_by_analogy": true}, {"formula": "Ag3Cl5", "space_group": "C2/m", "share_of_atoms": 0.222, "formation_energy_eV_per_atom": -0.621, "structure_is_by_analogy": true}, {"formula": "Cl2", "space_group": "Cmce", "share_of_atoms": 0.028, "formation_energy_eV_per_atom": -0.207, "structure_is_from": "the Materials Project"}], "energy_above_that_mixture_meV_per_atom": 27}, "notes_on_the_results": {"notes": ["Through its 6 Cl, Ag1 shares edges with 4 Ag and 2 Pt. Through its 6 Cl, Ag2 shares edges with 2 Ag and 2 Pt, and corners with 4 Ag (Ag–Cl–Ag 165 to 175°). Through its 6 Cl, Pt shares edges with 6 Ag.", "Its Fermi level lies about 0.6 eV below a gap of about 0.4 eV, with 1 hole between them for every 12 atoms."], "on_the_method": {"known_error": "On compounds with a large volume per atom in our tests, it missed measured formation enthalpies by 0.06 eV per atom and volumes by 1.7% on average. Its competing phases and elements may have used any of our builds. Put on one zero, their energies agreed within 0.13 meV per atom in nine of ten, but about one magnetic run in fifty ended in another state."}}, "run_times": {"relaxation_and_ground_state": ["The learned potential PET-MAD, first guess at the structure, which DFT may not use (12 atoms): 16 s on 4 vCPUs (Intel Xeon).", "r²SCAN+rVV10 single point, 2 runs (12 atoms): 26 s (45 k-points, spin-polarised) and 31 s (90 k-points, light settings) on 4 vCPUs.", "r²SCAN+rVV10 single point, 10 runs: from 9 s (12 atoms, 90 k-points, spin-polarised, light settings) to 1.7 min (12 atoms, 360 k-points, spin-polarised) on 16 vCPUs, summing to 4.3 min.", "r²SCAN+rVV10 relaxation (12 atoms, 144 k-points, spin-polarised, 7 steps): 27 s on 16 vCPUs (AMD EPYC).", "r²SCAN+rVV10 single point with band energies (12 atoms, 360 k-points, bands at 154 k-points, spin-polarised): 37 s on 16 vCPUs (AMD EPYC).", "r²SCAN+rVV10 single point with density of states (12 atoms, 84 k-points, 672-point k-mesh for the density of states, spin-polarised): 23 s on 16 vCPUs (AMD EPYC).", "r²SCAN+rVV10+SOC single point with density of states (12 atoms, 84 k-points, 672-point k-mesh for the density of states): 70 s on 16 vCPUs (AMD EPYC).", "Together these used 1.9 vCPU-hours."]}}